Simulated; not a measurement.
{"material": "amorphous Al₀.₆Hf₀.₄O₁.₇ on GaN", "family": "amorphous insulators on GaN and silicon carbide", "design": {"channel": "GaN", "host": "Al", "guest": "Hf", "share": 0.4, "nitrogen": 0}, "what": "one periodic stack of amorphous Al₀.₆Hf₀.₄O₁.₇ and GaN(0001), with two interfaces", "formula": "Al26Ga120Hf17H18N120O82", "method": "Quenched from the melt with the learned potential PET-MAD, and partly relaxed in r²SCAN with the channel's inner planes held. The barriers use this stack's line-up, HSE06 edges for the channel, and dielectric-dependent PBE0 edges for the vibrating glass. The channel is two mirrored halves, whose backs are capped with hydrogen and face each other across a gap.", "check_against_measurements": {"summary": "Barriers for holes were compared with 18 photoemission values from three groups, mostly of simple oxides on GaN. A change of insulator within one group's values was 0.63 eV off, against 1.03 eV for predicting no change, but among the metal oxides alone it was hardly better than predicting no change. Barriers for electrons failed the same check (1.6 eV off, no better than no change), and oxynitrides, the interface's own dipole and the other properties are unchecked.", "properties": {"barrier for holes": {"bar": "missed, with an error in a change of 0.63 eV, where 0.5 was allowed and predicting no change gives 1.03", "least_change_taken_as_resolved": "0.65 eV"}}, "failed": {"barrier for electrons": "an error in a change of 1.63 eV, against a bar of 0.50 and 1.60 for predicting no change"}}, "known_limit": "Against 12 measured cases on GaN and SiC, ten of this method's conduction edges were within about 0.8 eV, as often high as low. MgO's was about 3 eV too low, and that of an oxide of Al and Ti 1.5 eV too high. So a change in the barrier for electrons between insulators was no better than predicting none.", "caveats": ["By our own rule, a cell is partly crystallised if its cations' strongest Bragg peak is over half a perfect crystal's. Glassy ones have 0.15 to 0.4 of it, and some lie between.", "The hybrid's gaps of these glasses can miss those of real films by about 2 eV either way. Silica's is 9.9 eV against a measured 8.9 (Afanas'ev and Stesmans, 2000), and MgO's barriers on GaN are 2.3 eV for holes and 0.1 for electrons, against a measured 1.2 and 2.8 (Supardan and colleagues, 2019)."], "against_photoemission": "This very pair wasn't compared. In the check's Al₂O₃ on GaN, the insulator's conduction edge over the channel's valence edge is 0.13 eV above the median of 3 series of measurements (whose values span 0.8 eV), and the barrier for holes is within 0.1 eV of the median of 2 series of measurements (whose values span 0.8 eV). In the check's Al₀.₆₄Ti₀.₃₆O₁.₆₈ on GaN, the insulator's conduction edge over the channel's valence edge is 1.55 eV above one group's measured value, and the barrier for holes is 0.66 eV above one group's measured value. This design may miss by another amount.", "quench_ps": 13.8, "partly_crystallised": false, "strongest_bragg_peak_of_the_cations": 0.244, "barriers_ev": {"electrons": 2.186, "holes": 1.471}, "r2scan_gap_at_one_k_point_ev": 2.343, "largest_force_left_ev_angstrom": 0.12, "structure_from_learned_potential": {"lattice_angstrom": [[9.567, 5.524, 0.0], [-9.567, 5.524, 0.0], [0.0, 0.0, 46.385]], "sites_fractional": [["Ga", 0.0036, 0.4969, 0.6046], ["Ga", 0.1718, 0.8356, 0.6036], ["Ga", 0.0054, 0.0006, 0.6024], ["Ga", 0.1713, 0.3374, 0.6034], ["Ga", 0.3359, 0.6681, 0.6083], ["Ga", 0.3368, 0.1653, 0.605], ["Ga", 0.5084, 0.5025, 0.6063], ["Ga", 0.6712, 0.83, 0.6031], ["Ga", 0.5026, 0.9978, 0.6021], ["Ga", 0.6697, 0.3329, 0.6047], ["Ga", 0.8403, 0.6661, 0.6048], ["Ga", 0.8371, 0.1595, 0.6073], ["N", 0.1715, 0.6669, 0.5914], ["N", 0.3364, 0.0003, 0.5898], ["N", 0.174, 0.1708, 0.5903], ["N", 0.3413, 0.5057, 0.5926], ["N", 0.5025, 0.8293, 0.5914], ["N", 0.5006, 0.3336, 0.5913], ["N", 0.6738, 0.6649, 0.5907], ["N", 0.8364, 0.9979, 0.5903], ["N", 0.6738, 0.1645, 0.5914], ["N", 0.8371, 0.4993, 0.5913], ["N", 0.0029, 0.8322, 0.5901], ["N", 0.9978, 0.3286, 0.5911], ["Ga", 0.1679, 0.6666, 0.5493], ["Ga", 0.3333, 0.0003, 0.5482], ["Ga", 0.1684, 0.1678, 0.5485], ["Ga", 0.3351, 0.5017, 0.5498], ["Ga", 0.4994, 0.8317, 0.549], ["Ga", 0.4997, 0.3335, 0.5493], ["Ga", 0.6676, 0.6658, 0.5488], ["Ga", 0.8336, 0.0005, 0.5486], ["Ga", 0.6687, 0.1669, 0.5492], ["Ga", 0.8338, 0.5, 0.5491], ["Ga", 0.9999, 0.8327, 0.5484], ["Ga", 0.9987, 0.3321, 0.5491], ["N", 0.0, 0.5, 0.5351], ["N", 0.1667, 0.8333, 0.5351], ["N", 0.0, 0.0, 0.5351], ["N", 0.1667, 0.3333, 0.5351], ["N", 0.3333, 0.6667, 0.5351], ["N", 0.3333, 0.1667, 0.5351], ["N", 0.5, 0.5, 0.5351], ["N", 0.6667, 0.8333, 0.5351], ["N", 0.5, 0.0, 0.5351], ["N", 0.6667, 0.3333, 0.5351], ["N", 0.8333, 0.6667, 0.5351], ["N", 0.8333, 0.1667, 0.5351], ["Ga", 0.0, 0.5, 0.4929], ["Ga", 0.1667, 0.8333, 0.4929], ["Ga", 0.0, 0.0, 0.4929], ["Ga", 0.1667, 0.3333, 0.4929], ["Ga", 0.3333, 0.6667, 0.4929], ["Ga", 0.3333, 0.1667, 0.4929], ["Ga", 0.5, 0.5, 0.4929], ["Ga", 0.6667, 0.8333, 0.4929], ["Ga", 0.5, 0.0, 0.4929], ["Ga", 0.6667, 0.3333, 0.4929], ["Ga", 0.8333, 0.6667, 0.4929], ["Ga", 0.8333, 0.1667, 0.4929], ["N", 0.1667, 0.6667, 0.4791], ["N", 0.3333, 1.0, 0.4791], ["N", 0.1667, 0.1667, 0.4791], ["N", 0.3333, 0.5, 0.4791], ["N", 0.5, 0.8333, 0.4791], ["N", 0.5, 0.3333, 0.4791], ["N", 0.6667, 0.6667, 0.4791], ["N", 0.8333, 1.0, 0.4791], ["N", 0.6667, 0.1667, 0.4791], ["N", 0.8333, 0.5, 0.4791], ["N", 0.0, 0.8333, 0.4791], ["N", 1.0, 0.3333, 0.4791], ["Ga", 0.1667, 0.6667, 0.4369], ["Ga", 0.3333, 1.0, 0.4369], ["Ga", 0.1667, 0.1667, 0.4369], ["Ga", 0.3333, 0.5, 0.4369], ["Ga", 0.5, 0.8333, 0.4369], ["Ga", 0.5, 0.3333, 0.4369], ["Ga", 0.6667, 0.6667, 0.4369], ["Ga", 0.8333, 1.0, 0.4369], ["Ga", 0.6667, 0.1667, 0.4369], ["Ga", 0.8333, 0.5, 0.4369], ["Ga", 0.0, 0.8333, 0.4369], ["Ga", 1.0, 0.3333, 0.4369], ["N", 0.0, 0.5, 0.4231], ["N", 0.1667, 0.8333, 0.4231], ["N", 0.0, 0.0, 0.4231], ["N", 0.1667, 0.3333, 0.4231], ["N", 0.3333, 0.6667, 0.4231], ["N", 0.3333, 0.1667, 0.4231], ["N", 0.5, 0.5, 0.4231], ["N", 0.6667, 0.8333, 0.4231], ["N", 0.5, 0.0, 0.4231], ["N", 0.6667, 0.3333, 0.4231], ["N", 0.8333, 0.6667, 0.4231], ["N", 0.8333, 0.1667, 0.4231], ["Ga", 0.0, 0.5, 0.3809], ["Ga", 0.1667, 0.8333, 0.3809], ["Ga", 0.0, 0.0, 0.3809], ["Ga", 0.1667, 0.3333, 0.3809], ["Ga", 0.3333, 0.6667, 0.3809], ["Ga", 0.3333, 0.1667, 0.3809], ["Ga", 0.5, 0.5, 0.3809], ["Ga", 0.6667, 0.8333, 0.3809], ["Ga", 0.5, 0.0, 0.3809], ["Ga", 0.6667, 0.3333, 0.3809], ["Ga", 0.8333, 0.6667, 0.3809], ["Ga", 0.8333, 0.1667, 0.3809], ["N", 0.1667, 0.6667, 0.3671], ["N", 0.3333, 1.0, 0.3671], ["N", 0.1667, 0.1667, 0.3671], ["N", 0.3333, 0.5, 0.3671], ["N", 0.5, 0.8333, 0.3671], ["N", 0.5, 0.3333, 0.3671], ["N", 0.6667, 0.6667, 0.3671], ["N", 0.8333, 1.0, 0.3671], ["N", 0.6667, 0.1667, 0.3671], ["N", 0.8333, 0.5, 0.3671], ["N", 0.0, 0.8333, 0.3671], ["N", 1.0, 0.3333, 0.3671], ["H", 0.3333, 1.0, 0.3451], ["H", 0.1667, 0.1667, 0.3451], ["H", 0.3333, 0.5, 0.3451], ["H", 0.5, 0.8333, 0.3451], ["H", 0.6667, 0.6667, 0.3451], ["H", 0.6667, 0.1667, 0.3451], ["H", 0.8333, 0.5, 0.3451], ["H", 0.0, 0.8333, 0.3451], ["H", 1.0, 0.3333, 0.3451], ["Ga", 0.9976, 0.4977, 0.0005], ["Ga", 0.1714, 0.8356, 0.0019], ["Ga", 0.9992, 0.999, 0.9985], ["Ga", 0.1659, 0.3343, 0.002], ["Ga", 0.3374, 0.6709, 0.0007], ["Ga", 0.3351, 0.1682, 0.0021], ["Ga", 0.5016, 0.5008, 0.0018], ["Ga", 0.669, 0.8349, 0.9979], ["Ga", 0.5076, 0.001, 0.0003], ["Ga", 0.6643, 0.3373, 0.9997], ["Ga", 0.838, 0.6694, 0.0015], ["Ga", 0.8346, 0.1671, 0.9986], ["N", 0.1659, 0.6652, 0.0134], ["N", 0.3399, 0.0017, 0.0141], ["N", 0.1662, 0.1662, 0.0132], ["N", 0.3338, 0.5011, 0.0147], ["N", 0.5037, 0.8355, 0.0143], ["N", 0.5004, 0.3342, 0.0153], ["N", 0.6695, 0.6693, 0.0132], ["N", 0.8357, 0.0023, 0.0132], ["N", 0.6701, 0.1719, 0.0126], ["N", 0.8322, 0.4995, 0.0144], ["N", 0.0044, 0.8364, 0.0146], ["N", 0.9978, 0.3316, 0.0142], ["Ga", 0.1665, 0.666, 0.0559], ["Ga", 0.3348, 0.0002, 0.0563], ["Ga", 0.1659, 0.166, 0.0559], ["Ga", 0.3334, 0.5002, 0.0564], ["Ga", 0.5011, 0.8338, 0.056], ["Ga", 0.5007, 0.3337, 0.0567], ["Ga", 0.6673, 0.6678, 0.0557], ["Ga", 0.8337, 0.0003, 0.0552], ["Ga", 0.6676, 0.1677, 0.0554], ["Ga", 0.833, 0.4997, 0.0562], ["Ga", 0.0005, 0.8342, 0.0562], ["Ga", 0.999, 0.3326, 0.0561], ["N", 0.0, 0.5, 0.0698], ["N", 0.1667, 0.8333, 0.0698], ["N", 0.0, 0.0, 0.0698], ["N", 0.1667, 0.3333, 0.0698], ["N", 0.3333, 0.6667, 0.0698], ["N", 0.3333, 0.1667, 0.0698], ["N", 0.5, 0.5, 0.0698], ["N", 0.6667, 0.8333, 0.0698], ["N", 0.5, 0.0, 0.0698], ["N", 0.6667, 0.3333, 0.0698], ["N", 0.8333, 0.6667, 0.0698], ["N", 0.8333, 0.1667, 0.0698], ["Ga", 0.0, 0.5, 0.112], ["Ga", 0.1667, 0.8333, 0.112], ["Ga", 0.0, 0.0, 0.112], ["Ga", 0.1667, 0.3333, 0.112], ["Ga", 0.3333, 0.6667, 0.112], ["Ga", 0.3333, 0.1667, 0.112], ["Ga", 0.5, 0.5, 0.112], ["Ga", 0.6667, 0.8333, 0.112], ["Ga", 0.5, 0.0, 0.112], ["Ga", 0.6667, 0.3333, 0.112], ["Ga", 0.8333, 0.6667, 0.112], ["Ga", 0.8333, 0.1667, 0.112], ["N", 0.1667, 0.6667, 0.1258], ["N", 0.3333, 1.0, 0.1258], ["N", 0.1667, 0.1667, 0.1258], ["N", 0.3333, 0.5, 0.1258], ["N", 0.5, 0.8333, 0.1258], ["N", 0.5, 0.3333, 0.1258], ["N", 0.6667, 0.6667, 0.1258], ["N", 0.8333, 1.0, 0.1258], ["N", 0.6667, 0.1667, 0.1258], ["N", 0.8333, 0.5, 0.1258], ["N", 0.0, 0.8333, 0.1258], ["N", 1.0, 0.3333, 0.1258], ["Ga", 0.1667, 0.6667, 0.168], ["Ga", 0.3333, 1.0, 0.168], ["Ga", 0.1667, 0.1667, 0.168], ["Ga", 0.3333, 0.5, 0.168], ["Ga", 0.5, 0.8333, 0.168], ["Ga", 0.5, 0.3333, 0.168], ["Ga", 0.6667, 0.6667, 0.168], ["Ga", 0.8333, 1.0, 0.168], ["Ga", 0.6667, 0.1667, 0.168], ["Ga", 0.8333, 0.5, 0.168], ["Ga", 0.0, 0.8333, 0.168], ["Ga", 1.0, 0.3333, 0.168], ["N", 0.0, 0.5, 0.1818], ["N", 0.1667, 0.8333, 0.1818], ["N", 0.0, 0.0, 0.1818], ["N", 0.1667, 0.3333, 0.1818], ["N", 0.3333, 0.6667, 0.1818], ["N", 0.3333, 0.1667, 0.1818], ["N", 0.5, 0.5, 0.1818], ["N", 0.6667, 0.8333, 0.1818], ["N", 0.5, 0.0, 0.1818], ["N", 0.6667, 0.3333, 0.1818], ["N", 0.8333, 0.6667, 0.1818], ["N", 0.8333, 0.1667, 0.1818], ["Ga", 0.0, 0.5, 0.224], ["Ga", 0.1667, 0.8333, 0.224], ["Ga", 0.0, 0.0, 0.224], ["Ga", 0.1667, 0.3333, 0.224], ["Ga", 0.3333, 0.6667, 0.224], ["Ga", 0.3333, 0.1667, 0.224], ["Ga", 0.5, 0.5, 0.224], ["Ga", 0.6667, 0.8333, 0.224], ["Ga", 0.5, 0.0, 0.224], ["Ga", 0.6667, 0.3333, 0.224], ["Ga", 0.8333, 0.6667, 0.224], ["Ga", 0.8333, 0.1667, 0.224], ["N", 0.1667, 0.6667, 0.2378], ["N", 0.3333, 1.0, 0.2378], ["N", 0.1667, 0.1667, 0.2378], ["N", 0.3333, 0.5, 0.2378], ["N", 0.5, 0.8333, 0.2378], ["N", 0.5, 0.3333, 0.2378], ["N", 0.6667, 0.6667, 0.2378], ["N", 0.8333, 1.0, 0.2378], ["N", 0.6667, 0.1667, 0.2378], ["N", 0.8333, 0.5, 0.2378], ["N", 0.0, 0.8333, 0.2378], ["N", 1.0, 0.3333, 0.2378], ["H", 0.3333, 1.0, 0.2598], ["H", 0.1667, 0.1667, 0.2598], ["H", 0.3333, 0.5, 0.2598], ["H", 0.5, 0.8333, 0.2598], ["H", 0.6667, 0.6667, 0.2598], ["H", 0.6667, 0.1667, 0.2598], ["H", 0.8333, 0.5, 0.2598], ["H", 0.0, 0.8333, 0.2598], ["H", 1.0, 0.3333, 0.2598], ["O", 0.968, 0.1868, 0.9042], ["O", 0.0203, 0.5226, 0.644], ["O", 0.1826, 0.4877, 0.9121], ["O", 0.3632, 0.174, 0.9626], ["O", 0.5605, 0.162, 0.6917], ["Al", 0.4359, 0.8496, 0.6662], ["O", 0.0794, 0.367, 0.7807], ["O", 0.4791, 0.4022, 0.8644], ["O", 0.4501, 0.1253, 0.7388], ["Hf", 0.4539, 0.5463, 0.8408], ["Hf", 0.9906, 0.3256, 0.9327], ["Al", 0.0222, 0.412, 0.7495], ["O", 0.4178, 0.6678, 0.8758], ["O", 0.7143, 0.3412, 0.8542], ["Al", 0.1833, 0.8038, 0.7082], ["O", 0.3588, 0.8808, 0.6976], ["Hf", 0.6012, 0.1637, 0.8282], ["Al", 0.7283, 0.7062, 0.6628], ["Al", 0.3868, 0.1453, 0.7716], ["O", 0.3387, 0.1278, 0.6455], ["O", 0.2414, 0.3968, 0.863], ["Hf", 0.3238, 0.5024, 0.9422], ["O", 0.6485, 0.3688, 0.9597], ["O", 0.4807, 0.2109, 0.9136], ["O", 0.6157, 0.0092, 0.7439], ["O", 0.4232, 0.0549, 0.8033], ["O", 0.9635, 0.2738, 0.8435], ["Al", 0.7547, 0.121, 0.764], ["O", 0.1558, 0.9426, 0.8398], ["Hf", 0.9997, 0.7191, 0.769], ["O", 0.6374, 0.6701, 0.8264], ["O", 0.9632, 0.5285, 0.7606], ["O", 0.1532, 0.4593, 0.7241], ["O", 0.8423, 0.2839, 0.7457], ["O", 0.7129, 0.2185, 0.7923], ["Al", 0.1658, 0.0081, 0.6618], ["O", 0.8724, 0.6558, 0.8459], ["Hf", 0.01, 0.0338, 0.7786], ["O", 0.9147, 0.9885, 0.8579], ["O", 0.674, 0.8567, 0.9597], ["Hf", 0.8841, 0.5348, 0.8735], ["O", 0.5268, 0.3173, 0.7829], ["Al", 0.6817, 0.9984, 0.9431], ["O", 0.3625, 0.4298, 0.8064], ["Hf", 0.2884, 0.9948, 0.8739], ["Al", 0.5101, 0.1554, 0.6558], ["Al", 0.2414, 0.9376, 0.8077], ["O", 0.3347, 0.8551, 0.8496], ["O", 0.5602, 0.5668, 0.7554], ["O", 0.6418, 0.3082, 0.6425], ["O", 0.6454, 0.0301, 0.8487], ["O", 0.8558, 0.1165, 0.6474], ["Hf", 0.7466, 0.3893, 0.7682], ["O", 0.3224, 0.4764, 0.6876], ["O", 0.8599, 0.6741, 0.6471], ["O", 0.796, 0.5673, 0.7895], ["Hf", 0.145, 0.4826, 0.6773], ["Hf", 0.8541, 0.1152, 0.8697], ["O", 0.8266, 0.1611, 0.9574], ["O", 0.9511, 0.6723, 0.9095], ["O", 0.4885, 0.9931, 0.642], ["O", 0.6997, 0.4647, 0.9011], ["Al", 0.5298, 0.2692, 0.7152], ["O", 0.9612, 0.4638, 0.9614], ["O", 0.1963, 0.863, 0.9617], ["O", 0.8908, 0.3968, 0.9082], ["Al", 0.2015, 0.6944, 0.8336], ["Hf", 0.5069, 0.879, 0.8769], ["Al", 0.5748, 0.3191, 0.8801], ["Al", 0.3123, 0.3117, 0.8825], ["O", 0.3519, 0.6681, 0.9618], ["O", 0.1586, 0.8043, 0.7442], ["O", 0.2134, 0.1391, 0.8729], ["O", 0.0395, 0.0286, 0.641], ["O", 0.3352, 0.6866, 0.649], ["O", 0.1104, 0.156, 0.8154], ["Hf", 0.3724, 0.0238, 0.9387], ["Al", 0.7976, 0.6876, 0.8158], ["O", 0.8355, 0.8815, 0.686], ["O", 0.1486, 0.7525, 0.8035], ["O", 0.0352, 0.2798, 0.6896], ["O", 0.0932, 0.8872, 0.6929], ["O", 0.2627, 0.5761, 0.8298], ["O", 0.5294, 0.0104, 0.9587], ["Al", 0.9577, 0.8982, 0.7128], ["O", 0.6731, 0.982, 0.904], ["O", 0.6407, 0.6116, 0.6949], ["O", 0.0925, 0.6419, 0.6901], ["O", 0.0006, 0.9748, 0.9595], ["Al", 0.0838, 0.0527, 0.8462], ["O", 0.851, 0.059, 0.7813], ["Hf", 0.2191, 0.2958, 0.7142], ["O", 0.304, 0.286, 0.7528], ["Al", 0.2202, 0.539, 0.8754], ["O", 0.4274, 0.3286, 0.6989], ["O", 0.5973, 0.9313, 0.686], ["O", 0.206, 0.0252, 0.7804], ["Al", 0.0421, 0.1791, 0.66], ["O", 0.1556, 0.3539, 0.9618], ["O", 0.0965, 0.5953, 0.8642], ["Al", 0.6881, 0.5979, 0.7308], ["Hf", 0.8252, 0.4992, 0.9369], ["O", 0.1503, 0.8408, 0.6434], ["O", 0.1487, 0.3435, 0.6421], ["O", 0.9291, 0.8371, 0.7949], ["Al", 0.5257, 0.0128, 0.7145], ["O", 0.4757, 0.4733, 0.9626], ["O", 0.8753, 0.6717, 0.9623], ["O", 0.0262, 0.0439, 0.736], ["O", 0.6835, 0.8195, 0.6428], ["Al", 0.4431, 0.4194, 0.7737], ["Al", 0.4775, 0.3312, 0.942], ["Al", 0.0207, 0.6742, 0.6581], ["O", 0.1931, 0.9633, 0.9125], ["Al", 0.7486, 0.9612, 0.668], ["O", 0.8697, 0.7369, 0.7349], ["Al", 0.4786, 0.4818, 0.6791], ["Hf", 0.136, 0.3522, 0.8182], ["O", 0.399, 0.9283, 0.9026], ["Hf", 0.0295, 0.84, 0.9388], ["O", 0.5542, 0.5389, 0.6451], ["O", 0.3649, 0.3667, 0.9175], ["O", 0.6769, 0.4229, 0.7302], ["O", 0.4656, 0.1526, 0.8601], ["O", 0.1596, 0.1463, 0.684]]}, "structure_after_r2scan": {"lattice_angstrom": [[9.567, 5.524, 0.0], [-9.567, 5.524, 0.0], [0.0, 0.0, 46.385]], "sites_fractional": [["Ga", 0.0003, 0.4955, 0.6046], ["Ga", 0.1681, 0.8337, 0.6039], ["Ga", 0.002, 0.999, 0.6021], ["Ga", 0.1675, 0.3359, 0.6037], ["Ga", 0.3331, 0.6677, 0.6083], ["Ga", 0.3331, 0.1637, 0.605], ["Ga", 0.5043, 0.5006, 0.6064], ["Ga", 0.668, 0.8287, 0.6031], ["Ga", 0.4993, 0.9966, 0.6023], ["Ga", 0.6665, 0.3313, 0.6048], ["Ga", 0.8362, 0.6649, 0.6049], ["Ga", 0.8334, 0.1578, 0.607], ["N", 0.1686, 0.6657, 0.5914], ["N", 0.333, 0.9987, 0.5899], ["N", 0.171, 0.1698, 0.5904], ["N", 0.3375, 0.5042, 0.5927], ["N", 0.4999, 0.8289, 0.5914], ["N", 0.4976, 0.3324, 0.5913], ["N", 0.6702, 0.6632, 0.5908], ["N", 0.8334, 0.9963, 0.5902], ["N", 0.6705, 0.163, 0.5914], ["N", 0.8339, 0.4983, 0.5914], ["N", 0.9997, 0.8305, 0.5902], ["N", 0.9946, 0.3273, 0.5911], ["Ga", 0.1677, 0.6667, 0.5494], ["Ga", 0.3329, 0.0001, 0.5483], ["Ga", 0.1683, 0.1679, 0.5487], ["Ga", 0.3347, 0.5015, 0.5499], ["Ga", 0.4991, 0.8318, 0.5491], ["Ga", 0.4992, 0.3334, 0.5494], ["Ga", 0.6673, 0.6657, 0.5489], ["Ga", 0.8332, 0.0004, 0.5486], ["Ga", 0.6684, 0.1667, 0.5493], ["Ga", 0.8335, 0.4999, 0.5492], ["Ga", 0.9996, 0.8324, 0.5485], ["Ga", 0.9984, 0.332, 0.5491], ["N", 0.0, 0.5, 0.5351], ["N", 0.1667, 0.8333, 0.5351], ["N", 0.0, 0.0, 0.5351], ["N", 0.1667, 0.3333, 0.5351], ["N", 0.3333, 0.6667, 0.5351], ["N", 0.3333, 0.1667, 0.5351], ["N", 0.5, 0.5, 0.5351], ["N", 0.6667, 0.8333, 0.5351], ["N", 0.5, 0.0, 0.5351], ["N", 0.6667, 0.3333, 0.5351], ["N", 0.8333, 0.6667, 0.5351], ["N", 0.8333, 0.1667, 0.5351], ["Ga", 0.0, 0.5, 0.4929], ["Ga", 0.1667, 0.8333, 0.4929], ["Ga", 0.0, 0.0, 0.4929], ["Ga", 0.1667, 0.3333, 0.4929], ["Ga", 0.3333, 0.6667, 0.4929], ["Ga", 0.3333, 0.1667, 0.4929], ["Ga", 0.5, 0.5, 0.4929], ["Ga", 0.6667, 0.8333, 0.4929], ["Ga", 0.5, 0.0, 0.4929], ["Ga", 0.6667, 0.3333, 0.4929], ["Ga", 0.8333, 0.6667, 0.4929], ["Ga", 0.8333, 0.1667, 0.4929], ["N", 0.1667, 0.6667, 0.4791], ["N", 0.3333, 1.0, 0.4791], ["N", 0.1667, 0.1667, 0.4791], ["N", 0.3333, 0.5, 0.4791], ["N", 0.5, 0.8333, 0.4791], ["N", 0.5, 0.3333, 0.4791], ["N", 0.6667, 0.6667, 0.4791], ["N", 0.8333, 1.0, 0.4791], ["N", 0.6667, 0.1667, 0.4791], ["N", 0.8333, 0.5, 0.4791], ["N", 0.0, 0.8333, 0.4791], ["N", 1.0, 0.3333, 0.4791], ["Ga", 0.1667, 0.6667, 0.4369], ["Ga", 0.3333, 1.0, 0.4369], ["Ga", 0.1667, 0.1667, 0.4369], ["Ga", 0.3333, 0.5, 0.4369], ["Ga", 0.5, 0.8333, 0.4369], ["Ga", 0.5, 0.3333, 0.4369], ["Ga", 0.6667, 0.6667, 0.4369], ["Ga", 0.8333, 1.0, 0.4369], ["Ga", 0.6667, 0.1667, 0.4369], ["Ga", 0.8333, 0.5, 0.4369], ["Ga", 0.0, 0.8333, 0.4369], ["Ga", 1.0, 0.3333, 0.4369], ["N", 0.0, 0.5, 0.4231], ["N", 0.1667, 0.8333, 0.4231], ["N", 0.0, 0.0, 0.4231], ["N", 0.1667, 0.3333, 0.4231], ["N", 0.3333, 0.6667, 0.4231], ["N", 0.3333, 0.1667, 0.4231], ["N", 0.5, 0.5, 0.4231], ["N", 0.6667, 0.8333, 0.4231], ["N", 0.5, 0.0, 0.4231], ["N", 0.6667, 0.3333, 0.4231], ["N", 0.8333, 0.6667, 0.4231], ["N", 0.8333, 0.1667, 0.4231], ["Ga", 0.0, 0.5, 0.3809], ["Ga", 0.1667, 0.8333, 0.3809], ["Ga", 0.0, 0.0, 0.3809], ["Ga", 0.1667, 0.3333, 0.3809], ["Ga", 0.3333, 0.6667, 0.3809], ["Ga", 0.3333, 0.1667, 0.3809], ["Ga", 0.5, 0.5, 0.3809], ["Ga", 0.6667, 0.8333, 0.3809], ["Ga", 0.5, 0.0, 0.3809], ["Ga", 0.6667, 0.3333, 0.3809], ["Ga", 0.8333, 0.6667, 0.3809], ["Ga", 0.8333, 0.1667, 0.3809], ["N", 0.1667, 0.6667, 0.3671], ["N", 0.3333, 1.0, 0.3671], ["N", 0.1667, 0.1667, 0.3671], ["N", 0.3333, 0.5, 0.3671], ["N", 0.5, 0.8333, 0.3671], ["N", 0.5, 0.3333, 0.3671], ["N", 0.6667, 0.6667, 0.3671], ["N", 0.8333, 1.0, 0.3671], ["N", 0.6667, 0.1667, 0.3671], ["N", 0.8333, 0.5, 0.3671], ["N", 0.0, 0.8333, 0.3671], ["N", 1.0, 0.3333, 0.3671], ["H", 0.3333, 1.0, 0.3451], ["H", 0.1667, 0.1667, 0.3451], ["H", 0.3333, 0.5, 0.3451], ["H", 0.5, 0.8333, 0.3451], ["H", 0.6667, 0.6667, 0.3451], ["H", 0.6667, 0.1667, 0.3451], ["H", 0.8333, 0.5, 0.3451], ["H", 0.0, 0.8333, 0.3451], ["H", 1.0, 0.3333, 0.3451], ["Ga", 0.9943, 0.4979, 0.0002], ["Ga", 0.1683, 0.8357, 0.0015], ["Ga", 0.9969, 0.9997, 0.9985], ["Ga", 0.1632, 0.3351, 0.0018], ["Ga", 0.3353, 0.6719, 0.0005], ["Ga", 0.3329, 0.1692, 0.0021], ["Ga", 0.4987, 0.5013, 0.0015], ["Ga", 0.6667, 0.8362, 0.9978], ["Ga", 0.5044, 0.0016, 0.9999], ["Ga", 0.6616, 0.338, 0.9994], ["Ga", 0.8357, 0.6699, 0.0015], ["Ga", 0.8318, 0.1675, 0.9986], ["N", 0.1634, 0.6656, 0.0132], ["N", 0.3373, 0.0023, 0.0139], ["N", 0.1641, 0.1673, 0.0133], ["N", 0.3314, 0.5018, 0.0146], ["N", 0.5017, 0.8367, 0.0143], ["N", 0.4983, 0.3352, 0.0152], ["N", 0.6672, 0.67, 0.0129], ["N", 0.8335, 0.003, 0.0132], ["N", 0.6673, 0.1723, 0.0126], ["N", 0.8295, 0.4999, 0.0144], ["N", 0.0023, 0.8369, 0.0146], ["N", 0.9954, 0.3322, 0.0141], ["Ga", 0.1662, 0.6661, 0.0557], ["Ga", 0.3346, 0.0002, 0.0561], ["Ga", 0.1656, 0.1662, 0.0558], ["Ga", 0.3331, 0.5003, 0.0563], ["Ga", 0.5009, 0.834, 0.0559], ["Ga", 0.5005, 0.3338, 0.0566], ["Ga", 0.6669, 0.6679, 0.0555], ["Ga", 0.8334, 0.0004, 0.0552], ["Ga", 0.6672, 0.1678, 0.0553], ["Ga", 0.8326, 0.4996, 0.0561], ["Ga", 0.0004, 0.8343, 0.0562], ["Ga", 0.9986, 0.3326, 0.056], ["N", 0.0, 0.5, 0.0698], ["N", 0.1667, 0.8333, 0.0698], ["N", 0.0, 0.0, 0.0698], ["N", 0.1667, 0.3333, 0.0698], ["N", 0.3333, 0.6667, 0.0698], ["N", 0.3333, 0.1667, 0.0698], ["N", 0.5, 0.5, 0.0698], ["N", 0.6667, 0.8333, 0.0698], ["N", 0.5, 0.0, 0.0698], ["N", 0.6667, 0.3333, 0.0698], ["N", 0.8333, 0.6667, 0.0698], ["N", 0.8333, 0.1667, 0.0698], ["Ga", 0.0, 0.5, 0.112], ["Ga", 0.1667, 0.8333, 0.112], ["Ga", 0.0, 0.0, 0.112], ["Ga", 0.1667, 0.3333, 0.112], ["Ga", 0.3333, 0.6667, 0.112], ["Ga", 0.3333, 0.1667, 0.112], ["Ga", 0.5, 0.5, 0.112], ["Ga", 0.6667, 0.8333, 0.112], ["Ga", 0.5, 0.0, 0.112], ["Ga", 0.6667, 0.3333, 0.112], ["Ga", 0.8333, 0.6667, 0.112], ["Ga", 0.8333, 0.1667, 0.112], ["N", 0.1667, 0.6667, 0.1258], ["N", 0.3333, 1.0, 0.1258], ["N", 0.1667, 0.1667, 0.1258], ["N", 0.3333, 0.5, 0.1258], ["N", 0.5, 0.8333, 0.1258], ["N", 0.5, 0.3333, 0.1258], ["N", 0.6667, 0.6667, 0.1258], ["N", 0.8333, 1.0, 0.1258], ["N", 0.6667, 0.1667, 0.1258], ["N", 0.8333, 0.5, 0.1258], ["N", 0.0, 0.8333, 0.1258], ["N", 1.0, 0.3333, 0.1258], ["Ga", 0.1667, 0.6667, 0.168], ["Ga", 0.3333, 1.0, 0.168], ["Ga", 0.1667, 0.1667, 0.168], ["Ga", 0.3333, 0.5, 0.168], ["Ga", 0.5, 0.8333, 0.168], ["Ga", 0.5, 0.3333, 0.168], ["Ga", 0.6667, 0.6667, 0.168], ["Ga", 0.8333, 1.0, 0.168], ["Ga", 0.6667, 0.1667, 0.168], ["Ga", 0.8333, 0.5, 0.168], ["Ga", 0.0, 0.8333, 0.168], ["Ga", 1.0, 0.3333, 0.168], ["N", 0.0, 0.5, 0.1818], ["N", 0.1667, 0.8333, 0.1818], ["N", 0.0, 0.0, 0.1818], ["N", 0.1667, 0.3333, 0.1818], ["N", 0.3333, 0.6667, 0.1818], ["N", 0.3333, 0.1667, 0.1818], ["N", 0.5, 0.5, 0.1818], ["N", 0.6667, 0.8333, 0.1818], ["N", 0.5, 0.0, 0.1818], ["N", 0.6667, 0.3333, 0.1818], ["N", 0.8333, 0.6667, 0.1818], ["N", 0.8333, 0.1667, 0.1818], ["Ga", 0.0, 0.5, 0.224], ["Ga", 0.1667, 0.8333, 0.224], ["Ga", 0.0, 0.0, 0.224], ["Ga", 0.1667, 0.3333, 0.224], ["Ga", 0.3333, 0.6667, 0.224], ["Ga", 0.3333, 0.1667, 0.224], ["Ga", 0.5, 0.5, 0.224], ["Ga", 0.6667, 0.8333, 0.224], ["Ga", 0.5, 0.0, 0.224], ["Ga", 0.6667, 0.3333, 0.224], ["Ga", 0.8333, 0.6667, 0.224], ["Ga", 0.8333, 0.1667, 0.224], ["N", 0.1667, 0.6667, 0.2378], ["N", 0.3333, 1.0, 0.2378], ["N", 0.1667, 0.1667, 0.2378], ["N", 0.3333, 0.5, 0.2378], ["N", 0.5, 0.8333, 0.2378], ["N", 0.5, 0.3333, 0.2378], ["N", 0.6667, 0.6667, 0.2378], ["N", 0.8333, 1.0, 0.2378], ["N", 0.6667, 0.1667, 0.2378], ["N", 0.8333, 0.5, 0.2378], ["N", 0.0, 0.8333, 0.2378], ["N", 1.0, 0.3333, 0.2378], ["H", 0.3333, 1.0, 0.2598], ["H", 0.1667, 0.1667, 0.2598], ["H", 0.3333, 0.5, 0.2598], ["H", 0.5, 0.8333, 0.2598], ["H", 0.6667, 0.6667, 0.2598], ["H", 0.6667, 0.1667, 0.2598], ["H", 0.8333, 0.5, 0.2598], ["H", 0.0, 0.8333, 0.2598], ["H", 1.0, 0.3333, 0.2598], ["O", 0.9591, 0.1879, 0.9039], ["O", 0.0124, 0.5197, 0.644], ["O", 0.173, 0.4889, 0.9124], ["O", 0.3567, 0.1756, 0.9625], ["O", 0.5514, 0.1604, 0.6921], ["Al", 0.4275, 0.8484, 0.6665], ["O", 0.0656, 0.367, 0.7812], ["O", 0.4673, 0.4044, 0.8645], ["O", 0.441, 0.1248, 0.7392], ["Hf", 0.4418, 0.548, 0.8406], ["Hf", 0.9828, 0.3262, 0.9325], ["Al", 0.0075, 0.4084, 0.7498], ["O", 0.406, 0.6698, 0.8761], ["O", 0.7036, 0.3432, 0.8542], ["Al", 0.1732, 0.8007, 0.7084], ["O", 0.3491, 0.8799, 0.6977], ["Hf", 0.5891, 0.1653, 0.8282], ["Al", 0.7176, 0.7008, 0.663], ["Al", 0.3723, 0.1462, 0.7714], ["O", 0.3315, 0.1246, 0.6455], ["O", 0.2288, 0.3977, 0.8631], ["Hf", 0.3164, 0.5034, 0.942], ["O", 0.641, 0.3688, 0.9596], ["O", 0.4718, 0.213, 0.9133], ["O", 0.6022, 0.0027, 0.7444], ["O", 0.4112, 0.057, 0.8035], ["O", 0.9511, 0.2746, 0.8437], ["Al", 0.7407, 0.1186, 0.7642], ["O", 0.1443, 0.9448, 0.8397], ["Hf", 0.9902, 0.718, 0.7695], ["O", 0.6253, 0.6699, 0.8263], ["O", 0.9507, 0.5268, 0.7605], ["O", 0.1374, 0.4487, 0.7243], ["O", 0.8278, 0.2811, 0.7454], ["O", 0.7004, 0.2163, 0.7922], ["Al", 0.1579, 0.0045, 0.6619], ["O", 0.862, 0.6551, 0.8454], ["Hf", 0.9999, 0.0342, 0.7786], ["O", 0.9024, 0.9902, 0.8575], ["O", 0.6682, 0.8585, 0.9595], ["Hf", 0.8737, 0.5353, 0.8733], ["O", 0.5163, 0.3175, 0.783], ["Al", 0.6744, 0.0, 0.943], ["O", 0.3505, 0.4283, 0.8066], ["Hf", 0.2779, 0.9984, 0.8737], ["Al", 0.503, 0.1535, 0.6561], ["Al", 0.2308, 0.9377, 0.808], ["O", 0.3236, 0.8565, 0.8496], ["O", 0.5467, 0.5658, 0.7553], ["O", 0.6353, 0.3043, 0.6424], ["O", 0.6328, 0.0318, 0.8488], ["O", 0.8469, 0.1111, 0.647], ["Hf", 0.7345, 0.3884, 0.7683], ["O", 0.3083, 0.4693, 0.6876], ["O", 0.8515, 0.6709, 0.6473], ["O", 0.7841, 0.5676, 0.7893], ["Hf", 0.1312, 0.474, 0.678], ["Hf", 0.8417, 0.1158, 0.8699], ["O", 0.8202, 0.1615, 0.9575], ["O", 0.9417, 0.6721, 0.9091], ["O", 0.4812, 0.9917, 0.6421], ["O", 0.6898, 0.4654, 0.9012], ["Al", 0.5206, 0.268, 0.7155], ["O", 0.9523, 0.4626, 0.9614], ["O", 0.1895, 0.863, 0.9614], ["O", 0.881, 0.396, 0.908], ["Al", 0.1923, 0.695, 0.8337], ["Hf", 0.4967, 0.8808, 0.877], ["Al", 0.5639, 0.3219, 0.8798], ["Al", 0.3006, 0.3133, 0.8825], ["O", 0.3475, 0.67, 0.9616], ["O", 0.147, 0.8014, 0.7442], ["O", 0.2009, 0.1406, 0.8729], ["O", 0.0328, 0.0251, 0.6408], ["O", 0.3302, 0.6871, 0.6487], ["O", 0.0986, 0.1571, 0.8152], ["Hf", 0.364, 0.0247, 0.9385], ["Al", 0.7857, 0.688, 0.8157], ["O", 0.827, 0.8796, 0.6862], ["O", 0.1374, 0.7525, 0.8039], ["O", 0.0219, 0.2697, 0.6898], ["O", 0.0833, 0.8841, 0.693], ["O", 0.2543, 0.5781, 0.8295], ["O", 0.522, 0.0114, 0.9584], ["Al", 0.949, 0.8971, 0.7131], ["O", 0.6638, 0.9841, 0.9041], ["O", 0.6293, 0.6098, 0.6952], ["O", 0.0833, 0.6385, 0.6904], ["O", 0.9961, 0.975, 0.9597], ["Al", 0.0719, 0.0543, 0.8461], ["O", 0.8413, 0.0597, 0.7807], ["Hf", 0.2048, 0.286, 0.7148], ["O", 0.2931, 0.2791, 0.7538], ["Al", 0.2101, 0.5402, 0.8759], ["O", 0.4166, 0.3259, 0.6996], ["O", 0.5884, 0.9297, 0.6861], ["O", 0.1921, 0.0205, 0.7802], ["Al", 0.0331, 0.1733, 0.66], ["O", 0.149, 0.3551, 0.9618], ["O", 0.0865, 0.5944, 0.864], ["Al", 0.6771, 0.5986, 0.7312], ["Hf", 0.8175, 0.4999, 0.9367], ["O", 0.1421, 0.8372, 0.6435], ["O", 0.1374, 0.3387, 0.6422], ["O", 0.9164, 0.8373, 0.7948], ["Al", 0.515, 0.0108, 0.7151], ["O", 0.4686, 0.4741, 0.9624], ["O", 0.8708, 0.6724, 0.9624], ["O", 0.0216, 0.0475, 0.7354], ["O", 0.6759, 0.8159, 0.6429], ["Al", 0.4321, 0.419, 0.7741], ["Al", 0.4698, 0.3321, 0.9417], ["Al", 0.0124, 0.6706, 0.6584], ["O", 0.1844, 0.9643, 0.9124], ["Al", 0.7391, 0.9573, 0.6682], ["O", 0.8593, 0.7373, 0.7351], ["Al", 0.467, 0.4789, 0.6797], ["Hf", 0.1242, 0.3533, 0.8185], ["O", 0.3935, 0.9366, 0.902], ["Hf", 0.0222, 0.8403, 0.9384], ["O", 0.5445, 0.5348, 0.6456], ["O", 0.3557, 0.3674, 0.9173], ["O", 0.6673, 0.4238, 0.7302], ["O", 0.4534, 0.1566, 0.8596], ["O", 0.1528, 0.143, 0.6836]]}, "definitions": "The barrier for holes is the channel's valence edge less the insulator's, and that for electrons is the insulator's conduction edge less the channel's. By our own rule, the glass's valence edge passes over one filled level for every 20 anions, which in oxides usually puts it 0.2 to 0.7 eV under the highest, and with nitrogen can put it further. Its conduction edge passes over up to as many empty levels that are spread over fewer than ten atoms.", "run_times": ["r²SCAN and HSE06 on the channel's crystal (4 atoms): 11 s on 16 vCPUs (Intel Xeon).", "melt, quench and vibrations of the glass with PET-MAD, 6 runs (108 atoms): 1,012 to 2,528 s each on 4 vCPUs (AMD EPYC, Intel Xeon).", "r²SCAN relaxation of the glass in the DFT code, 6 runs (108 atoms): 90 to 277 s each on 16 vCPUs (AMD EPYC, Intel Xeon).", "levels of the glass in the DFT code, once with HSE06 and twice with dielectric-dependent PBE0, 6 runs (108 atoms): 257 to 540 s each on 16 vCPUs (AMD EPYC, Intel Xeon).", "melt and quench of the insulator on the channel with PET-MAD, 10 runs (293 atoms): 744 to 1,775 s each on 16 vCPUs (AMD EPYC, Intel Xeon).", "r²SCAN relaxation of the stack in the DFT code, 10 runs (383 atoms): 344 to 1,208 s each on 16 vCPUs (AMD EPYC, Intel Xeon)."]}